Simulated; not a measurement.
{"material": "amorphous SiO₂/largely crystalline HfO₂ with an oxide layer of 50% In and 50% Sc", "family": "dipole layers between amorphous silica and largely crystalline hafnia", "design": {"dopant": "In", "codopant": "Sc", "share": 50}, "added_cations_1e14_per_cm2": {"In": 3.63, "Sc": 3.63}, "method": "Learned potentials made this structure. NEP89 quenched the two films, and PET-MAD relaxed them, and then, with every mass set to 25 u, melted the middle of the stack at 5000 K, held it at 3200 K for 4.5 ps, cooled it to 1400 K in 9 ps and then to 100 K, and relaxed it. r²SCAN at 500 eV (PAW, Γ point, dipole correction) then relaxed it for up to 12 steps, towards 0.12 eV/Å. Atoms tagged 0 stayed where the potentials put them, and those tagged 2 moved as one body. The undoped stacks' and crystalline oxides' values were calculated beforehand in the DFT code, with the same PAW files. A threshold shift is the vacuum step of a blank, which is the same stack with a layer of HfO₂, less this stack's.", "check_against_measurements": "This method missed its check: for six elements, differences between mean shifts were 0.32 V off, where 0.25 was allowed and predicting no change gives 0.44. That supports a large change's direction, and not its size. The other quantities are unchecked. No measured shift was compared for In. Measured with Sc alone, in other stacks: −0.05 V for a whole film of its oxide, with fixed charge taken out (Adachi et al., ECS Transactions 11(4), 157, 2007).", "limits": "There is no silicon channel, gate metal or fixed charge, and the layer was put at the interface by hand. The potentials have no explicit long-range electrostatics. PET-MAD's energies favour large dipoles more than r²SCAN's do, so it probably exaggerates differences between layers. The slab's free faces can set its gap. The melt's height is fixed by an assumed volume for each oxide, which the added thickness mostly repeats.", "note": "This is one small glass. Its step scatters from glass to glass by 0.6 to 1.2 V, depending on the layer, so only the mean of many is a prediction. A state's shares are as the DFT code divides it among the atoms, and another division would give other shares.", "zero_of_the_shifts": "The blank only adds HfO₂ to HfO₂, which should shift nothing, yet its vacuum step lies 0.26 ± 0.05 V from that of the stack with no layer, for an unknown cause. So the zero of these shifts is unsure by about that much, and those from the blank were mostly more negative than the measured ones. This layer's mean shift is negative from the blank and positive from the stack with no layer, so the calculation doesn't show which way it moves a threshold.", "threshold_shift_of_all_cells_V": {"mean": -0.08, "standard_error": 0.066, "cells": 127, "mean_from_the_stack_with_no_layer": 0.192}, "r2SCAN": {"vacuum_step_hafnia_less_silica_eV": -1.818, "slab_gap_eV": 2.894, "highest_filled_state_shares": {"O": 0.94, "Si": 0.04, "Hf": 0.0, "Sc": 0.01, "In": 0.0}, "lowest_empty_state_shares": {"O": 0.51, "Si": 0.01, "Hf": 0.04, "Sc": 0.03, "In": 0.4}, "threshold_shift_V": 0.449, "largest_force_left_eV_per_angstrom": 0.141, "dopants": {"In": {"effective_coordination_number": 4.7, "oxygen_bond_angstrom": 2.145, "share_of_its_oxygens_on_Si": 0.13, "share_of_its_oxygens_on_Hf": 0.8}, "Sc": {"effective_coordination_number": 5.02, "oxygen_bond_angstrom": 2.068, "share_of_its_oxygens_on_Si": 0.41, "share_of_its_oxygens_on_Hf": 0.73}}, "Si_O_Si_bridges": 42, "oxygens_on_one_Si": 13, "O_O_bonds": 0}, "structure_from_the_learned_potentials": {"cell_angstrom": [10.5, 10.5, 29.0], "elements": "O O Si O O O O Si Si O O Si O O O Si O O Si Si Si O O Si O O O Si O O Si Si O O O O O Si Si O O O Si Si O O Si O O Si O O O O O O O O O Si O Si Si O O O O Si Si O O Si Hf O O O Hf Hf O O O Hf O Hf O Hf Hf O O Hf Hf O O O O Hf O O O O Hf Hf O Hf Hf O O O O O O O O O Hf Hf Hf Hf O O O O O Hf O O Hf O O O O Hf O O O Hf Hf O O O Hf O O O O O O Sc O O O Sc In In In In O O O O Sc O Sc O", "tags": "10001011101011000110110111110011001110110101000100010101111001010000100011221212111121222222212221121212211211221112122212211111111212221122122111111111111111111111", "positions_angstrom": [[9.81, 2.888, 10.733], [0.514, 7.755, 8.134], [7.578, 5.099, 6.173], [5.448, 2.96, 7.527], [0.809, 2.083, 12.68], [6.96, 9.418, 5.956], [9.756, 8.299, 12.09], [8.261, 2.895, 11.207], [2.659, 0.557, 9.575], [1.35, 4.02, 5.588], [2.739, 5.274, 14.996], [0.034, 3.964, 6.573], [1.382, 1.487, 9.975], [5.423, 9.29, 11.095], [3.249, 5.728, 5.819], [6.077, 6.374, 8.426], [7.47, 6.648, 5.599], [9.906, 6.431, 9.93], [0.326, 1.692, 11.174], [3.808, 7.034, 6.583], [7.217, 5.78, 11.439], [7.394, 4.166, 10.792], [5.039, 7.69, 5.754], [4.562, 1.155, 13.903], [0.98, 6.458, 12.072], [10.0, 0.286, 11.371], [7.566, 1.59, 10.499], [5.263, 5.115, 16.689], [6.71, 7.757, 7.86], [0.316, 5.029, 7.764], [7.904, 0.444, 9.392], [3.965, 9.41, 11.777], [4.504, 6.445, 7.957], [2.979, 3.756, 7.66], [8.306, 2.75, 12.904], [3.143, 0.052, 11.021], [8.803, 5.776, 12.069], [4.164, 3.02, 8.484], [9.978, 6.746, 11.542], [9.653, 0.005, 13.935], [4.05, 3.232, 5.336], [1.971, 6.27, 9.681], [5.555, 2.891, 5.92], [9.369, 9.809, 12.477], [9.461, 0.794, 8.767], [3.743, 1.508, 8.892], [9.966, 0.881, 7.237], [7.846, 9.476, 10.137], [0.534, 10.145, 6.925], [2.902, 4.169, 6.068], [2.411, 9.718, 8.664], [6.272, 6.17, 10.033], [6.595, 4.036, 5.408], [6.31, 5.044, 12.764], [0.008, 2.388, 6.96], [1.454, 4.098, 18.087], [7.065, 7.422, 11.899], [3.386, 5.416, 11.833], [3.125, 8.014, 11.675], [0.559, 6.25, 8.775], [9.084, 4.483, 6.007], [6.951, 8.916, 11.388], [1.488, 8.949, 7.578], [4.505, 3.722, 9.863], [8.576, 0.774, 6.427], [6.12, 1.372, 5.745], [6.996, 5.216, 7.708], [7.029, 0.372, 6.682], [2.41, 6.534, 11.269], [2.605, 8.134, 6.692], [6.599, 0.377, 8.306], [6.583, 7.89, 6.235], [6.934, 3.749, 14.178], [2.751, 5.282, 19.968], [6.528, 5.47, 23.656], [1.609, 0.222, 21.85], [0.564, 3.485, 19.862], [2.72, 8.969, 22.132], [8.728, 6.856, 17.502], [9.386, 3.72, 21.652], [3.803, 4.896, 17.394], [2.242, 0.25, 16.097], [7.18, 0.838, 17.586], [7.251, 3.848, 19.176], [4.086, 1.972, 23.62], [9.518, 5.036, 16.571], [0.134, 0.218, 23.237], [4.139, 0.222, 21.656], [9.334, 1.971, 23.612], [2.723, 1.972, 22.141], [7.97, 5.469, 22.128], [9.333, 5.474, 23.608], [6.529, 8.965, 23.657], [2.058, 0.002, 18.084], [1.277, 1.97, 23.664], [5.384, 0.216, 23.241], [4.136, 3.719, 21.657], [2.528, 9.143, 20.067], [0.659, 6.417, 16.797], [6.855, 3.717, 21.849], [10.158, 2.184, 14.307], [5.383, 7.217, 23.234], [0.612, 1.422, 15.938], [5.384, 3.718, 23.242], [7.972, 1.969, 22.134], [7.828, 5.5, 20.052], [7.644, 1.946, 19.981], [1.606, 3.72, 21.851], [1.533, 8.89, 15.648], [5.609, 3.762, 15.776], [9.384, 7.218, 21.645], [6.856, 0.218, 21.847], [3.192, 1.477, 14.722], [8.049, 8.902, 15.871], [3.868, 9.319, 18.576], [0.131, 3.72, 23.24], [1.56, 6.41, 18.752], [2.72, 5.471, 22.134], [1.276, 5.472, 23.658], [9.388, 0.223, 21.649], [5.215, 6.608, 15.969], [4.134, 7.217, 21.65], [6.529, 1.966, 23.66], [0.738, 10.183, 19.489], [0.346, 8.093, 19.091], [8.871, 3.63, 17.907], [6.87, 0.049, 19.429], [9.895, 10.103, 17.879], [5.466, 3.074, 18.646], [5.808, 0.959, 15.012], [10.411, 1.697, 19.285], [0.131, 7.219, 23.232], [8.074, 9.0, 19.989], [1.603, 7.22, 21.84], [4.086, 8.967, 23.607], [7.97, 8.968, 22.126], [5.193, 1.462, 17.085], [4.16, 10.196, 16.676], [6.854, 7.219, 21.839], [1.278, 8.966, 23.657], [3.549, 3.583, 19.016], [9.335, 8.97, 23.602], [4.084, 5.472, 23.612], [6.477, 5.307, 17.765], [0.19, 3.886, 15.367], [8.418, 1.885, 15.396], [3.36, 2.332, 17.24], [4.71, 4.067, 11.693], [7.673, 9.821, 12.648], [5.098, 2.464, 13.061], [2.345, 2.342, 20.016], [2.248, 3.806, 16.114], [2.741, 7.082, 15.801], [6.771, 7.574, 17.053], [9.277, 1.532, 17.414], [10.08, 8.409, 16.709], [3.016, 7.609, 17.808], [10.466, 5.488, 19.622], [5.852, 8.741, 18.498], [8.14, 4.93, 15.182], [7.691, 0.012, 14.807], [4.305, 10.151, 13.229], [9.063, 7.129, 19.634], [4.957, 0.567, 18.985]]}, "structure_after_r2SCAN": {"cell_angstrom": [10.5, 10.5, 29.0], "elements": "O O Si O O O O Si Si O O Si O O O Si O O Si Si Si O O Si O O O Si O O Si Si O O O O O Si Si O O O Si Si O O Si O O Si O O O O O O O O O Si O Si Si O O O O Si Si O O Si Hf O O O Hf Hf O O O Hf O Hf O Hf Hf O O Hf Hf O O O O Hf O O O O Hf Hf O Hf Hf O O O O O O O O O Hf Hf Hf Hf O O O O O Hf O O Hf O O O O Hf O O O Hf Hf O O O Hf O O O O O O Sc O O O Sc In In In In O O O O Sc O Sc O", "tags": "10001011101011000110110111110011001110110101000100010101111001010000100011221212111121222222212221121212211211221112122212211111111212221122122111111111111111111111", "positions_angstrom": [[9.815, 2.888, 10.544], [0.514, 7.755, 8.134], [7.578, 5.099, 6.173], [5.448, 2.96, 7.527], [0.834, 2.039, 12.472], [6.96, 9.418, 5.956], [9.736, 8.287, 12.009], [8.276, 2.923, 11.042], [2.648, 0.56, 9.528], [1.35, 4.02, 5.588], [2.701, 4.901, 14.598], [0.034, 3.964, 6.573], [1.342, 1.466, 9.808], [5.351, 9.242, 10.998], [3.249, 5.728, 5.819], [6.077, 6.374, 8.426], [7.47, 6.648, 5.599], [9.888, 6.418, 9.908], [0.285, 1.666, 10.991], [3.808, 7.034, 6.583], [7.198, 5.757, 11.406], [7.47, 4.222, 10.638], [5.039, 7.69, 5.754], [4.43, 1.033, 13.581], [0.944, 6.419, 12.055], [9.937, 0.281, 11.266], [7.553, 1.593, 10.435], [5.152, 4.73, 16.364], [6.71, 7.757, 7.86], [0.316, 5.029, 7.764], [7.9, 0.426, 9.363], [3.873, 9.331, 11.647], [4.504, 6.445, 7.957], [2.979, 3.756, 7.66], [8.376, 2.761, 12.717], [3.075, 0.047, 10.982], [8.777, 5.785, 12.071], [4.164, 3.02, 8.484], [9.949, 6.725, 11.509], [9.583, -0.06, 13.819], [4.05, 3.232, 5.336], [1.955, 6.205, 9.652], [5.555, 2.891, 5.92], [9.296, 9.786, 12.35], [9.461, 0.794, 8.767], [3.743, 1.508, 8.892], [9.966, 0.881, 7.237], [7.816, 9.444, 10.076], [0.534, 10.145, 6.925], [2.902, 4.169, 6.068], [2.411, 9.718, 8.664], [6.242, 6.185, 10.025], [6.595, 4.036, 5.408], [6.347, 4.935, 12.685], [0.008, 2.388, 6.96], [1.129, 3.545, 17.413], [7.021, 7.406, 11.881], [3.353, 5.402, 11.827], [3.03, 7.967, 11.532], [0.559, 6.25, 8.775], [9.084, 4.483, 6.007], [6.884, 8.876, 11.301], [1.488, 8.949, 7.578], [4.513, 3.771, 9.826], [8.576, 0.774, 6.427], [6.12, 1.372, 5.745], [6.996, 5.216, 7.708], [7.029, 0.372, 6.682], [2.365, 6.472, 11.226], [2.605, 8.134, 6.692], [6.599, 0.377, 8.306], [6.583, 7.89, 6.235], [7.109, 3.666, 14.141], [2.429, 4.853, 19.441], [6.372, 5.016, 23.095], [1.453, -0.232, 21.289], [0.42, 3.219, 19.245], [2.564, 8.515, 21.571], [8.702, 6.61, 17.034], [9.23, 3.266, 21.09], [3.683, 4.475, 17.003], [2.132, -0.012, 15.677], [7.115, 0.448, 16.938], [7.137, 3.46, 18.755], [3.93, 1.518, 23.059], [9.836, 4.794, 16.538], [-0.022, -0.236, 22.676], [3.983, -0.232, 21.095], [9.179, 1.517, 23.05], [2.567, 1.517, 21.58], [7.814, 5.015, 21.567], [9.177, 5.02, 23.046], [6.374, 8.511, 23.096], [1.976, -0.41, 17.636], [1.121, 1.516, 23.103], [5.229, -0.238, 22.68], [3.981, 3.265, 21.096], [2.458, 8.457, 19.473], [0.704, 6.378, 16.545], [6.7, 3.263, 21.288], [10.087, 2.127, 14.002], [5.227, 6.762, 22.673], [0.577, 1.274, 15.609], [5.228, 3.264, 22.681], [7.816, 1.514, 21.573], [7.78, 5.101, 19.552], [7.546, 1.485, 19.426], [1.45, 3.266, 21.29], [1.409, 8.655, 15.156], [5.57, 3.338, 15.521], [9.228, 6.764, 21.084], [6.7, -0.236, 21.286], [3.113, 1.442, 14.475], [7.978, 8.582, 15.34], [3.872, 8.977, 17.994], [-0.025, 3.265, 22.679], [1.596, 6.602, 18.618], [2.564, 5.017, 21.573], [1.12, 5.018, 23.097], [9.232, -0.231, 21.088], [5.224, 6.105, 15.489], [3.978, 6.763, 21.089], [6.373, 1.512, 23.099], [0.602, 9.946, 19.026], [0.091, 7.959, 18.862], [8.904, 3.311, 17.715], [6.836, -0.373, 18.798], [9.767, 9.834, 17.397], [5.348, 2.659, 18.276], [5.714, 0.802, 14.623], [10.285, 1.344, 18.895], [-0.025, 6.765, 22.671], [7.875, 8.549, 19.467], [1.447, 6.766, 21.279], [3.93, 8.513, 23.046], [7.814, 8.514, 21.565], [5.094, 1.215, 16.625], [4.054, 9.927, 16.172], [6.698, 6.765, 21.278], [1.122, 8.512, 23.096], [3.448, 3.179, 18.603], [9.179, 8.516, 23.041], [3.928, 5.018, 23.051], [6.324, 4.924, 17.478], [0.178, 3.768, 14.985], [8.298, 1.895, 15.09], [3.241, 1.934, 16.939], [4.676, 4.038, 11.67], [7.604, 9.819, 12.52], [4.889, 2.241, 12.639], [2.19, 1.905, 19.484], [2.238, 3.346, 15.612], [2.48, 6.723, 15.329], [6.771, 7.141, 16.394], [9.239, 1.31, 17.001], [9.945, 8.197, 16.119], [3.038, 7.244, 17.289], [10.393, 5.287, 18.82], [5.81, 8.372, 17.806], [8.225, 4.758, 15.195], [7.573, -0.089, 14.669], [4.104, 9.964, 13.144], [8.883, 6.786, 19.08], [4.938, 0.167, 18.515]]}, "run_times": ["melt and quench of 2 cells with the learned potential PET-MAD, 64 runs (164 atoms): 2,557 to 7,213 s each on 4 vCPUs (AMD EPYC, Intel Xeon).", "r²SCAN relaxation, 128 runs (164 atoms): 101 to 719 s each on 16 vCPUs (AMD EPYC, Intel Xeon).", "HSE06 single point, 4 runs (164 atoms): 594 to 761 s each on 16 vCPUs (AMD EPYC, Intel Xeon)."]}